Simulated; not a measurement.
{"formula": "TmRh3C", "space_group": "Pm-3m", "property": "vacancy", "of": {"defect": "Rh vacancy", "charge": 0}, "method": {"name": "r²SCAN supercell, relaxed in a fixed cell", "program": "our DFT code", "known_error": "In 25 pure metals the vacancy's energy was 0.3 eV from the measured one on average and up to 1.1 eV off; no alloy or metallic compound was checked, and of magnetic compounds only two oxides, whose O vacancies were 0.3 and 0.9 eV too high."}, "notes": ["It is in a supercell of 60 atoms that repeats every 10.1 Å.", "The 4f electrons of Tm are held in the core, so their moments are left out, and their number can't change beside a vacancy.", "In the compound the chemical potential of Rh is at most its element's, and wherever it is lower, the vacancy costs less by as much.", "The remaining notes are on the crystal's structure and ground state.", "Tm is calculated as trivalent, with its 4f electrons held in the core, so their moment and levels are left out. Its PAW file is pslibrary's, regenerated with an added f projector that was set by agreement with VASP."], "structure": {"cell": {"a": 4.122}, "sites": [["Tm", "1a", 0, 0, 0], ["Rh", "3c", 0, 0.5, 0.5], ["C", "1b", 0.5, 0.5, 0.5]], "relaxed_in": "r²SCAN", "starting_structure": "a calculated one from the Materials Project"}, "values": {"formation_energy_with_its_atom_put_in_its_element_eV": 1.04, "the_same_with_no_atom_moved_eV": 1.81, "element_as": "fcc Rh (space group Fm-3m)", "change_of_net_moment_without_4f_moments_muB": 0.0}, "ground_state": {"method": "r²SCAN", "program": "our DFT code", "energy_above_hull_meV_per_atom": 30, "magnetic_order_without_4f_moments": "none"}, "notes_on_the_results": {"notes": ["Relaxing moves the nearest atoms: 2 C by 1.31 Å inwards. The distances that shorten by 0.4 Å or more, to under 3.6 Å, are 1 C–C from 4.12 to 1.50 Å, 8 C–Tm from 3.57 to 2.95 Å and 8 C–Rh from 4.61 to 3.39 Å.", "One Rh lies 6.5 Å away, about as far as the supercell reaches, yet its bond to one C, which is 4.6 Å from the defect, goes from 2.06 to 2.20 Å. So the distortion may be that of the defect and its copies together, and a lone one's may differ. A learned potential (PET-OMat) gave DFT its first guess. It also pushed the atoms around this vacancy to look for other minima, and the lowest that it reached in that way led DFT to the form that counts. Such a search can miss a still lower one. Also relaxed: the same site from its first guess, 0.27 eV higher (its largest move is C's 0.19 Å). That comparison is only on the relaxation's coarser k-points."]}, "run_times": {"this_property": ["The learned potential PET-OMat, relaxations of a supercell with a vacancy (59 atoms, 1 defect position): 26 s on 16 vCPUs (AMD EPYC).", "Our DFT code, r²SCAN relaxation in a fixed cell, 3 runs (3×3×3 k-mesh, 5 steps): from 65 s (59 atoms) to 79 s (60 atoms) on 16 vCPUs, summing to 3.5 min.", "Our DFT code, r²SCAN single point, 6 runs (59 atoms): from 37 s (3×3×3 k-mesh) to 3.3 min (192 k-points) on 16 vCPUs (AMD EPYC), summing to 9.0 min.", "Our DFT code, r²SCAN single point, 2 runs (5 atoms): 8 s (324 k-points) and 29 s (2,304 k-points) on 4 vCPUs (AMD EPYC).", "Together these used 3.5 vCPU-hours.", "Its runs, timed or not, include those on the perfect crystal, but not any shared ones behind its element's energy."]}}